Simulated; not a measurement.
{"subject": "Diffusion of one Ru adatom on Cu(111) with Ag in a quarter of its top layer", "series": ["Adatoms on Cu(111) with Ag in a quarter of its top layer, in which the adatom changes", "Ru adatoms on Cu(111), with a solute in a quarter of its top layer, in which the solute changes"], "substrate": "The cell has Ag₄Cu₆₀ and one adatom, in 10.07 × 10.07 Å at 60°, and is 21.7 Å high. It was cut from the fcc crystal (a = 3.561 Å in r²SCAN+rVV10), with close-packed rows along x, and its lowest 32 atoms are held. The added element's arrangement is a chosen model, p(2×2), and wasn't compared with others, such as mixed, clustered or misfitted ones. The clean slab was relaxed in each semilocal method, also from one random shake, which found nothing lower by over 0.02 eV. No other reconstruction was tried, whatever the real face does.", "method": {"r²SCAN+rVV10": "Plane-wave PAW in the DFT code, with a cutoff of 450 eV (the middle of a smooth one), 3 × 3 k-points centred on Γ, Gaussian smearing of 0.15 eV extrapolated to zero, and a dipole correction. Spin is collinear, with a free moment. Each site and saddle is converged to 0.03 eV/Å on DFT's own forces, and each saddle's DFT curvature along its path is negative or nearly zero, unless a doubt says otherwise. Forces had an SCF tolerance of 1e-6 eV an atom, which is looser than the default. Each energy had the default, and the program's search for lower electronic states.", "PBEsol": "Converged in the same way at its own lattice constant (+0.1%), with a cutoff of 420 eV. Its points began at r²SCAN+rVV10's, and it had no search of its own for other sites or paths.", "RPBE": "Converged in the same way at its own lattice constant (+3.2%), with a cutoff of 420 eV. Its points began at r²SCAN+rVV10's, and it had no search of its own for other sites or paths.", "search": "The learned potential PET-MAD-S v1.6.0 and then PET-OMat-S v1.0.0, corrected to this case's 33 r²SCAN+rVV10 points, proposed the structures. From 10 unlike places it found 2 sites and traced 1 path between sites, and 5 exchanges with one surface atom, of which DFT followed the lowest if it came within about 0.6 eV of the hops. Every energy here is DFT's, but which sites a saddle joins, and the stability of each point in other directions, rest on that corrected potential.", "left_out": "The energies have no zero-point or thermal part, and no spin–orbit coupling. The cell is neutral, and the surface has no defects but those named."}, "known_errors": ["No measurement on a strained, capped, alloyed or partly covered metal was compared. Against 87 measured barriers on flat faces, mostly of metals, r²SCAN+rVV10's median error is 26% (0.08 eV), more often too high than too low, which misses our mark of 20%. Between cases that share an adatom or a substrate and differ by over 0.1 eV, it has the right order in 169 of 186 pairs, with a mean error of 47% of the mean difference. The measurements have errors too, and those of different laboratories sometimes differ severalfold. On the 67 that all three have, the median errors are 25% in r²SCAN+rVV10, 26% in PBEsol and 19% in RPBE.", "Against 26 measured adsorption energies of metal atoms, nearly all on metals, r²SCAN+rVV10's median error is 26% (0.53 eV; always guessing the measured median gives 15%), and it binds too strongly in 21. That misses our mark of 10%.", "A harder search from other starts, begun on another potential, was made for 24 random cases of this sort. It changed none of 31 barriers by over 0.03 eV, and 2 more had a value in only one of the searches. Rearranged structures are only met by chance, and it met one over 0.1 eV below the usual search's lowest in 1 of those cases. In one its lowest site was 1.6 eV (20%) higher.", "In 15 random cases on flat metals, two more layers with a finer k-mesh and more vacuum changed barriers by a mean of 0.01 eV (2% of their mean size) and at most 0.03 eV, and adsorption energies by a mean of 0.04 eV (1% or less of their mean size) and at most 0.14 eV. In 1 case the larger cell gave no barrier. In one more the two cells' lowest sites were unlike structures, 2.8 eV apart.", "In 11 random cases on flat metals, a wider cell changed barriers by a mean of 0.01 eV (3% of their mean size) and at most 0.07 eV, and adsorption energies by a mean of 0.04 eV (1% of their mean size) and at most 0.11 eV. In one more the two cells' lowest sites were unlike structures, 1.1 eV apart."], "meanings": "An adsorption energy is from the clean slab and the free atom, and is negative where the atom binds. A barrier for hopping is the highest saddle on the lowest route that was found from the adatom's lowest site to a copy of it, less that site's energy. A structure counts as rearranged, and not as a site, if an atom of the slab has left its place, or if the adatom lies over 2 Å below where it would touch the slab from above (by covalent radii). In an exchange the adatom takes a surface atom's place, and that atom becomes the adatom. Its barrier also counts from the lowest site.", "energies_eV": {"barrier for hopping, in the easiest direction": {"r²SCAN+rVV10": 0.52, "PBEsol": 0.574, "RPBE": 0.534}, "barrier for exchange with a surface atom": {"r²SCAN+rVV10": 1.063, "PBEsol": 0.879, "RPBE": 0.774}, "adsorption energy": {"r²SCAN+rVV10": -3.688, "PBEsol": -4.13, "RPBE": -2.958}}, "agreement_between_methods": ["The barrier for hopping spans 0.054 eV among these 3 methods, or 10% of their mean size.", "The adsorption energy spans 1.172 eV among these 3 methods, or 33% of their mean size.", "Of the easiest hop and exchange, the easiest hop is lower in r²SCAN+rVV10, PBEsol and RPBE.", "They agree on the sign of each energy that more than one of them gives."], "rates_per_second": {"about": "At 25, 100, 250 and 400 °C, for crossing one copy of that saddle from the site that its barrier counts from, by transition-state theory with no tunnelling or recrossing. Every method takes r²SCAN+rVV10's prefactors, which treat the adatom alone, on a held slab, as a quantum harmonic oscillator. The prefactors haven't been checked against measurements, and an error of 0.1 eV in a barrier changes a rate 49-fold at 25 °C and 5.6-fold at 400 °C.", "hopping, in the easiest direction": {"prefactor": "2.8e12, 2.8e12, 2.8e12, 2.8e12 (from vibrations of 2.4, 2.4 and 5.0 THz at the site, and 2.0 and 5.2 THz across the saddle)", "r²SCAN+rVV10": "4.6e3, 2.7e5, 2.8e7, 3.6e8", "PBEsol": "5.6e2, 5.0e4, 8.3e6, 1.4e8", "RPBE": "2.7e3, 1.7e5, 2.0e7, 2.8e8", "fastest_over_slowest": "8.2, 5.4, 3.3, 2.5"}, "exchange with a surface atom": {"prefactor": "2.8e12, 2.8e12, 2.8e12, 2.8e12 (assumed to be that for hopping in the easiest direction, so these rates may be tenfold off or more)", "r²SCAN+rVV10": "3.0e-6, 1.2e-2, 1.6e2, 3.1e4", "PBEsol": "3.9e-3, 3.8e0, 9.6e3, 7.4e5", "RPBE": "2.3e-1, 9.9e1, 9.8e4, 4.5e6", "fastest_over_slowest": "7.7e4, 8.0e3, 6.1e2, 1.5e2"}}, "routes_in_r²SCAN+rVV10": {"barrier for hopping, in the easiest direction": "Routes of this height span the whole plane. On the corrected potential one of them has 2 moves, of 2.9 and 2.9 Å, and advances by (2.5, 4.4) Å.", "barrier for exchange with a surface atom": "On the corrected potential the Cu atom that is pushed out ends 3.0 Å from where the adatom was."}, "sites_and_saddles_in_r²SCAN+rVV10": {"lowest site": {"place": "an fcc hollow (above no atom of the second layer)", "nearest_neighbours_A": "3 Cu at 2.45", "height_over_the_clean_slab's_outermost_atom_A": 1.46, "most_displaced_atom_of_the_slab": "Ag, by 0.18 Å", "adatom's_Bader_charge_e": 0.06, "adatom's_Hirshfeld_moment_muB": 2.46, "cell's_moment_muB": 2.84, "change_in_the_work_function_eV": -0.45, "atoms_around_the_adatom_A": "Ru 0.00 0.00 0.00; Cu 0.00 1.52 -1.92; Cu 1.31 -0.76 -1.92; Cu -1.32 -0.76 -1.92; Ag 2.50 1.44 -1.29; Ag 0.00 -2.89 -1.29; Ag -2.50 1.44 -1.29; Cu 1.27 0.73 -3.89; Cu 0.00 -1.47 -3.89; Cu -1.27 0.73 -3.89"}, "saddle of the hop": {"energy_over_the_lowest_site_eV": 0.52, "place": "the site atop an atom", "nearest_neighbours_A": "1 Cu at 2.31, 1 Ag at 2.87, 1 Ag at 2.88", "height_over_the_clean_slab's_outermost_atom_A": 1.6, "most_displaced_atom_of_the_slab": "Cu, by 0.30 Å", "adatom's_Bader_charge_e": 0.14, "adatom's_Hirshfeld_moment_muB": 2.66, "cell's_moment_muB": 2.98, "change_in_the_work_function_eV": -0.52, "adatom's_rough_share_of_the_motion_along_the_path": 0.95, "atoms_around_the_adatom_A": "Ru 0.00 0.00 0.00; Cu 0.00 -0.01 -2.31; Ag 1.26 2.17 -1.41; Ag -1.25 -2.18 -1.40; Cu -1.23 2.15 -1.94; Cu -2.48 -0.02 -1.94; Cu 2.49 -0.01 -1.94; Cu 1.24 -2.16 -1.94"}, "saddle of the exchange": {"energy_over_the_lowest_site_eV": 1.063, "nearest_neighbours_A": "1 Cu at 2.41, 2 Cu at 2.44, 2 Ag at 2.78", "height_over_the_clean_slab's_outermost_atom_A": 1.13, "most_displaced_atom_of_the_slab": "Cu, by 2.28 Å, with its neighbours 2 Cu at 2.33, 1 Ru at 2.41 Å", "adatom's_Bader_charge_e": 0.04, "adatom's_Hirshfeld_moment_muB": 2.23, "cell's_moment_muB": 2.58, "change_in_the_work_function_eV": -0.33, "adatom's_rough_share_of_the_motion_along_the_path": 0.49, "atoms_around_the_adatom_A": "Ru 0.00 0.00 0.00; Cu -2.08 -1.21 0.20; Cu 0.50 1.80 -1.57; Cu 1.81 -0.46 -1.57; Ag -1.99 1.60 -1.08; Ag 0.39 -2.53 -1.09; Ag 3.00 1.73 -1.08; Cu -0.80 0.97 -3.51; Cu 0.44 -1.18 -3.51; Cu -3.37 -0.47 -1.60; Cu -2.09 -2.69 -1.60; Cu 1.73 0.99 -3.55"}, "end of the exchange": {"place": "in the place of the atom that it pushed out", "nearest_neighbours_A": "1 Cu at 2.43, 2 Cu at 2.49, 2 Cu at 2.51, 1 Cu at 2.53, 1 Cu at 2.58, 1 Cu at 2.59, 2 Ag at 2.68", "height_over_the_clean_slab's_outermost_atom_A": -0.39, "most_displaced_atom_of_the_slab": "Cu, by 2.42 Å, with its neighbours 2 Cu at 2.39, 1 Ru at 2.43 Å", "adatom's_Bader_charge_e": -0.16, "adatom's_Hirshfeld_moment_muB": 1.02, "cell's_moment_muB": 1.5, "change_in_the_work_function_eV": -0.34, "atoms_around_the_adatom_A": "Ru 0.00 0.00 0.00; Cu -1.34 -0.78 1.87; Cu 2.49 -0.08 0.02; Cu 1.18 2.20 0.02; Cu -0.05 1.46 -2.04; Cu 1.24 -0.78 -2.04; Cu -1.29 -0.74 -2.04; Cu -1.26 -2.25 -0.01; Cu -2.58 0.03 -0.01; Ag 1.23 -2.25 0.76; Ag -1.33 2.20 0.75; Cu 2.47 1.43 -2.00; Cu -2.54 1.45 -2.02; Cu -0.02 -2.92 -2.02"}, "other site 1": {"energy_over_the_lowest_site_eV": 0.018, "place": "an hcp hollow (above an atom of the second layer)", "nearest_neighbours_A": "3 Cu at 2.45", "height_over_the_clean_slab's_outermost_atom_A": 1.47, "most_displaced_atom_of_the_slab": "Ag, by 0.18 Å", "adatom's_Bader_charge_e": 0.06, "adatom's_Hirshfeld_moment_muB": 2.46, "cell's_moment_muB": 2.78, "change_in_the_work_function_eV": -0.46, "atoms_around_the_adatom_A": "Ru 0.00 0.00 0.00; Cu 1.31 0.76 -1.92; Cu -1.32 0.76 -1.92; Cu 0.00 -1.52 -1.92; Ag 0.00 2.88 -1.29; Ag 2.50 -1.45 -1.30; Ag -2.50 -1.45 -1.30; Cu 0.00 0.00 -3.91"}}, "clean_surface": {"work_function_eV": {"r²SCAN+rVV10": 4.86, "PBEsol": 4.89, "RPBE": 4.55}, "top_layer's_d_band_centre_from_the_Fermi_level_eV": {"r²SCAN+rVV10": {"Ag": -4.68, "Cu": -2.69}}}, "free_atom": {"moment_muB": {"r²SCAN+rVV10": 4.0, "PBEsol": 4.0, "RPBE": 4.0}}, "run_times": ["r²SCAN+rVV10 relaxation of a bulk metal in the DFT code (1 atoms): 8 s on 8 vCPUs (AMD EPYC).", "r²SCAN+rVV10 relaxation of a clean slab (64 atoms): 363 s on 16 vCPUs (AMD EPYC).", "search for sites and paths on the learned potential PET-MAD-S v1.6.0 (65 atoms): 301 s on 8 vCPUs (AMD EPYC).", "r²SCAN+rVV10 single points that steer the search in the DFT code, 9 runs (65 atoms): 76 to 428 s each on 16 vCPUs (AMD EPYC, AMD EPYC 9755, Intel Xeon).", "search for sites and paths on the learned potential PET-OMat-S v1.0.0, corrected to the DFT points so far, 7 runs (65 atoms): 209 to 349 s each on 8 vCPUs (AMD EPYC).", "r²SCAN+rVV10 points that settle a minimum, and its search for lower states, in the DFT code, 4 runs (65 atoms): 309 to 899 s each on 16 vCPUs (AMD EPYC, AMD EPYC 9755, Intel Xeon).", "r²SCAN+rVV10 points that settle a saddle, and its search for lower states, in the DFT code, 3 runs (65 atoms): 442 to 1,247 s each on 16 vCPUs (AMD EPYC, Intel Xeon).", "r²SCAN+rVV10 single point of a clean slab, with the search for lower states, in the DFT code (64 atoms): 351 s on 16 vCPUs (AMD EPYC).", "r²SCAN+rVV10 states of a free atom in the DFT code (1 atoms): 40 s on 8 vCPUs (AMD EPYC).", "r²SCAN+rVV10 single points for the adatom's vibrations in the DFT code, 2 runs (65 atoms): 357 to 1,225 s each on 16 vCPUs (AMD EPYC, Intel Xeon).", "PBEsol relaxation of a bulk metal in the DFT code (1 atoms): 7 s on 8 vCPUs (AMD EPYC).", "PBEsol relaxation of a clean slab, 2 runs (64 atoms): 40 to 291 s each on 16 vCPUs (AMD EPYC).", "PBEsol single point of a clean slab, with the search for lower states, in the DFT code (64 atoms): 227 s on 16 vCPUs (AMD EPYC).", "PBEsol states of a free atom in the DFT code (1 atoms): 14 s on 8 vCPUs (AMD EPYC).", "PBEsol points that settle a minimum, and its search for lower states, in the DFT code, 2 runs (65 atoms): 189 to 326 s each on 16 vCPUs (AMD EPYC, Intel Xeon).", "PBEsol points that settle a saddle, and its search for lower states, in the DFT code, 2 runs (65 atoms): 528 to 549 s each on 16 vCPUs (AMD EPYC 9755, Intel Xeon 6975P-C).", "RPBE relaxation of a bulk metal in the DFT code (1 atoms): 6 s on 8 vCPUs (AMD EPYC).", "RPBE relaxation of a clean slab, 2 runs (64 atoms): 32 to 287 s each on 16 vCPUs (AMD EPYC).", "RPBE single point of a clean slab, with the search for lower states, in the DFT code (64 atoms): 272 s on 16 vCPUs (AMD EPYC).", "RPBE states of a free atom in the DFT code (1 atoms): 16 s on 8 vCPUs (AMD EPYC).", "RPBE points that settle a minimum, and its search for lower states, in the DFT code, 2 runs (65 atoms): 243 to 384 s each on 16 vCPUs (AMD EPYC, AMD EPYC 9755).", "RPBE points that settle a saddle, and its search for lower states, in the DFT code, 2 runs (65 atoms): 341 to 400 s each on 16 vCPUs (AMD EPYC, Intel Xeon).", "r²SCAN+rVV10 points that settle a minimum, and its search for lower states, in the DFT code (65 atoms): 66 s on one H100.", "PBEsol points that settle a saddle, and its search for lower states, in the DFT code (65 atoms): 33 s on one H100.", "RPBE points that settle a saddle, and its search for lower states, in the DFT code (65 atoms): 35 s on one H100."]}